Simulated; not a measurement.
{"film": "amorphous In–Ga oxide (In:Ga = 3:1)", "defect": "one H in an oxygen vacancy", "method": "Plane-wave PAW DFT in VASP 6.6.1, with the potentials In_d, Ga_d_GW, Zn, O and H, at 450 eV, in a periodic amorphous cell of about 72 metal atoms, made self-consistent at the one k-point (¼, ¼, ¼). Each run begins with a rough one in PBEsol, which in a charged cell gives a BRMIX warning, as it starts from neutral atoms. Every run is a single point at a structure that r²SCAN relaxed in our DFT code, in a cell that a learned potential had quenched. A defect's structure is a minimum from a search about one site. It needn't be the lowest there, nor its charge the stable one. The cell has one defect for about 100 O, and a uniform background cancels any charge. Its O are matched to the perfect film's by the least movement, which also names any vacant site, and a distance from the defect is from the nearest of that site and its H. r²SCAN and LAK are meta-GGAs, and HSE06 is a screened hybrid. A quadrupole coupling, as NMR sees it, is C_Q = eQV_zz/h, where V_zz is the largest principal value in size of the electric field gradient at the nucleus, with the atoms at rest and no spin. η is that tensor's asymmetry, from 0 to 1, and near 1 the sign of C_Q means little. Q is 2.85783 for ²H, −25.58 for ¹⁷O, 772 for ¹¹⁵In, 107 for ⁷¹Ga and 122 for ⁶⁷Zn, in mb (Pyykkö, Mol. Phys. 116, 1328, 2018), the last good to 8%. The cores are frozen, so their polarisation is left out. The atoms described are any H, any hydroxyl's O, the nearest metal to any H on metal and, where electrons are trapped, the nearby metal or pair of metals whose spheres gain most s electrons in r²SCAN. Beside an H, those must also match the metals that hold the electrons in our DFT code. If that leaves no O or no metal, the most changed one is added, which is that within 4 Å whose 1s level the defect moves most, up or down. In, Ga and Zn count as bonded to O within 2.65, 2.35 and 2.5 Å, and to H within 2.45, 2.2 and 2.25, and H to O within 1.3.", "film's_making": "The film is modelled by 8 cubic, periodic and stoichiometric cells of 180 atoms, with no surface and no hydrogen of their own. A learned potential cooled each from a melt, at 10 K/ps from 1,900 to 700 K, at no pressure. r²SCAN relaxed the cells to zero pressure, though a cube keeps a shear stress of about 1 GPa, and aged them: it put a vacancy (neutral, and +2) or a proton at each O, or a hydride beside each metal atom, relaxed, undid that and relaxed again, and kept any form that was over 0.04 eV lower with no O–O or metal–metal bond. A wider search can still find lower ones. A sputtered or ALD film isn't made so, and its structure may differ.", "known_errors": "Against PySCF's r²SCAN with all electrons in 11 small molecules, the gradients at In, Ga and Zn were on average 10 to 12% too small with the usual potentials, and 2 to 4% with semicore ones, which free the next s and p shells. With either they were about 4% too small at O, and 3% too large at H. In four cells of amorphous InGaZnO₄, semicore potentials raised In's by 10%, Ga's by 9% and Zn's by 4%. No value here is corrected for that. In five defects' cells with the usual potentials, a cutoff of 600 eV or four k-points moved an element's in r²SCAN by under 1% on average. No larger cell was tried, and no second code has repeated a film.", "lab_check": "Against seven measured couplings of Zn, Ga and O in crystalline oxides and hydroxides, r²SCAN's median miss was 20%, which misses our bar of 15%, LAK's 20% and HSE06's 18%. r²SCAN's were 20 to 26% too small at three Ga, 43% at the one Zn, and up to 17% too large at three O. With semicore potentials, which we tried afterwards, its median miss was 18%. We found none at In or H, or in a film.", "series": "Quadrupole couplings: single H atoms in oxygen vacancies in amorphous In–Ga oxide (In:Ga = 3:1)", "cell": {"name": "cell 3, site 144", "atoms_with_no_defect": "In54 Ga18 O108", "side_Å": 13.35, "film's_density_g/cm³": 6.51}, "charge": "−1", "hydrogen_is": "H on metal", "metals_about_the_vacant_site_in_the_perfect_film": "In2Ga", "atoms_within_4_Å_of_the_defect_or_described_below,_by_their_numbers_in_this_cell,_xyz_in_Å": "the vacant site: -2.95 -0.82 -2.11; H 179: 0.00 0.00 0.00; Ga 60: 1.31 0.32 -0.94; In 40: -1.32 0.91 1.09; In 37: -4.26 0.61 -1.57; In 50: -3.55 -1.72 -0.40; O 112: 0.23 1.33 -2.06; O 131: 1.42 -1.98 0.50; O 177: -2.46 0.19 -4.36; O 86: 0.07 0.33 2.56; O 88: 2.69 0.90 0.16; O 162: -2.64 -0.65 1.20; O 107: -1.96 -2.79 -4.14; O 103: -5.42 -1.72 -3.67; O 75: -1.85 2.43 -0.29; O 174: -3.00 -3.64 -0.90; O 165: 2.29 -0.82 -2.09; In 22: 1.85 -1.05 2.46; O 105: -5.54 -2.58 -0.92; Ga 59: 0.25 -3.37 0.14; In 10: -3.99 -2.88 -4.62; In 38: -1.91 -4.08 -2.52; In 3: -0.47 0.75 -3.93; O 121: -4.59 2.16 -2.97; O 74: -0.22 -3.10 -1.64; Ga 71: -0.87 3.02 -1.74; O 81: -6.42 0.50 -1.74; O 90: -1.09 -3.48 1.35; O 93: -1.51 2.62 -3.50; Ga 54: -2.73 -0.49 -6.07; In 24: -3.49 2.14 -4.74", "about_this_form": ["Its H is bonded as at charge +1, and metals nearby trap the two further electrons. Except in Ga-rich films with no In, such forms nearly always lie over their site's form at +1 in HSE06, even with the Fermi level at the conduction edge."], "nuclei": [{"nucleus": "²H of atom 179", "is": "an H on metal", "neighbours_(and_how_many_O_each_metal_has)": "Ga at 1.65 Å (3 O), In at 1.93 Å (4 O); nearest O at 2.46 and 2.48 Å", "C_Q_MHz": {"r²SCAN": 0.08, "LAK": 0.083, "HSE06": 0.082}, "η": {"r²SCAN": 0.13, "LAK": 0.12, "HSE06": 0.13}}, {"nucleus": "¹⁷O of atom 162", "is": "the most changed O within 4 Å", "neighbours_(and_how_many_O_each_metal_has)": "In at 2.05 Å (4 O), In at 2.11 Å (6 O), In at 2.13 Å (4 O)", "from_the_defect_Å": 2.97, "in_the_perfect_film": "In at 2.07 Å (5 O), In at 2.10 Å (5 O), In at 2.43 Å (6 O), In at 2.43 Å (6 O)", "moved_from_there_Å": 0.76, "in_the_perfect_film_in_r²SCAN": {"C_Q_MHz": -2.44, "η": 0.79}, "C_Q_MHz": {"r²SCAN": 5.28, "LAK": 4.79, "HSE06": 5.6}, "η": {"r²SCAN": 0.34, "LAK": 0.35, "HSE06": 0.38}}, {"nucleus": "⁷¹Ga of atom 60", "is": "the nearest metal to an H on metal", "neighbours": "O at 1.85, 1.85 and 1.89 Å; H at 1.65 Å; nearest metal In at 3.33 Å", "from_the_defect_Å": 1.65, "in_the_perfect_film": "O at 1.82, 1.85, 1.85 and 1.93 Å; nearest metal In at 3.16 Å", "moved_from_there_Å": 0.69, "in_the_perfect_film_in_r²SCAN": {"C_Q_MHz": 17.0, "η": 0.92}, "C_Q_MHz": {"r²SCAN": 22.8, "LAK": 22.9, "HSE06": 23.6}, "η": {"r²SCAN": 0.59, "LAK": 0.58, "HSE06": 0.6}}, {"nucleus": "¹¹⁵In of atom 37", "is": "a metal with a share of the trapped electrons", "neighbours": "O at 2.11, 2.15 and 2.17 Å; nearest metal In at 2.71 Å", "from_the_defect_Å": 2.01, "in_the_perfect_film": "O at 2.11, 2.12, 2.16, 2.21, 2.26 and 2.43 Å; nearest metal In at 3.09 Å", "moved_from_there_Å": 0.54, "s_electrons_gained_in_r²SCAN": 0.22, "in_the_perfect_film_in_r²SCAN": {"C_Q_MHz": 223, "η": 0.51}, "C_Q_MHz": {"r²SCAN": -471, "LAK": -478, "HSE06": -498}, "η": {"r²SCAN": 0.06, "LAK": 0.06, "HSE06": 0.05}}, {"nucleus": "¹¹⁵In of atom 50", "is": "a metal with a share of the trapped electrons", "neighbours": "O at 2.06, 2.13, 2.23 and 2.27 Å; nearest metal In at 2.71 Å", "from_the_defect_Å": 2.03, "in_the_perfect_film": "O at 2.03, 2.07, 2.13, 2.20 and 2.25 Å; nearest metal In at 3.04 Å", "moved_from_there_Å": 0.38, "s_electrons_gained_in_r²SCAN": 0.07, "in_the_perfect_film_in_r²SCAN": {"C_Q_MHz": 381, "η": 0.8}, "C_Q_MHz": {"r²SCAN": 324, "LAK": 323, "HSE06": 342}, "η": {"r²SCAN": 0.83, "LAK": 0.85, "HSE06": 0.83}}], "other_atoms_within_4_Å": {"columns": "the atom (and its neighbours), its distance from the defect in Å, C_Q in MHz in the perfect film in r²SCAN, the same here in r²SCAN, LAK and HSE06, and η here in r²SCAN", "rows": ["In 40 (4 O and 1 H, was 5 O) 1.93 -195 -110 -108 -118 0.22", "O 112 (InGa2, was In2Ga) 2.46 5.37 5.55 5.15 5.81 0.29", "O 131 (In2Ga, was In2Ga2) 2.48 -3.24 4.36 4.14 4.57 0.38", "O 177 (In2Ga, was In3Ga) 2.52 2.18 3.45 3.24 3.57 0.32", "O 86 (In4) 2.58 -3.23 -1.92 -1.76 -2.04 0.54", "O 88 (In2Ga, was In3Ga) 2.84 4.86 4.61 4.31 4.85 0.86", "O 107 (In3) 3.00 3.73 4.01 3.69 4.23 0.33", "O 103 (In3, was In4) 3.06 3.44 4.46 4.09 4.75 0.25", "O 75 (In2Ga, was In3Ga) 3.07 -2.76 4.12 3.67 4.43 0.47", "O 174 (In3) 3.07 4.58 5.43 5.07 5.66 0.10", "O 165 (In3Ga, was In2Ga) 3.21 -3.26 -2.56 -2.48 -2.68 0.85", "In 22 (6 O, was 7 O) 3.25 -132 158 156 166 0.54", "O 105 (In3Ga) 3.35 1.35 1.82 1.69 1.93 0.73", "Ga 59 (4 O) 3.39 10.8 -9.6 -9.6 -10.0 0.96", "In 10 (6 O) 3.41 -367 319 314 332 0.35", "In 38 (5 O) 3.45 97 -190 189 -199 0.98", "In 3 (5 O) 3.45 -118 278 274 292 0.35", "O 121 (In4) 3.51 2.47 1.24 1.12 1.30 0.42", "O 74 (In2Ga) 3.51 4.59 5.04 4.59 5.33 0.29", "Ga 71 (5 O, was 4 O) 3.59 11.2 -5.4 -5.5 -5.7 0.60", "O 81 (In4, was In3) 3.73 4.20 -1.33 -1.24 -1.37 0.36", "O 90 (InGa2) 3.89 3.96 5.00 4.67 5.20 0.87", "O 93 (In2Ga2, was InGa2) 3.97 4.89 2.29 2.28 2.30 0.84", "Ga 54 (4 O) 3.98 19.5 14.9 14.8 15.4 0.80", "In 24 (6 O) 4.00 225 200 198 209 0.57"]}, "run_times": ["r²SCAN ground state, with core levels and field gradients, in VASP, 2 runs (180 atoms): 660 to 729 s each on 16 vCPUs (AMD EPYC, Intel Xeon).", "LAK ground state, with core levels and field gradients, in VASP (180 atoms): 1,035 s on 16 vCPUs (AMD EPYC).", "HSE06 ground state, with core levels and field gradients, in VASP (180 atoms): 2,835 s on 16 vCPUs (Intel Xeon)."]}